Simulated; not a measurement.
{"formula": "Cs8Ga11Cl", "space_group": "R-3c", "property": "Bader charges", "method": {"name": "r²SCAN, with Bader's analysis of the density", "program": "our DFT code", "known_error": "In our tests on over 100 crystals, our DFT code's and VASP's mean charges of an element differed by 0.01 e in the median, and by about 0.3 e at most, in perchlorates, where our DFT code's match a calculation with all the electrons."}, "notes": ["A Bader charge is not an oxidation state: in a salt it's usually smaller, and in an alloy it also counts how the atoms share the space.", "Our own script averages the atoms' charges, and gives any maximum of the density on a bond between two like atoms of a non-metal or metalloid to those atoms.", "The remaining notes are on the crystal's structure and ground state.", "The gap in r²SCAN is typically 20 to 30% too narrow, by our tests."], "structure": {"cell": {"a": 10.023, "c": 50.718}, "sites": [["Cs", "12c", 0, 0, 0.0743], ["Cs", "36f", 0.0277, 0.4058, 0.3107], ["Ga", "12c", 0, 0, 0.2064], ["Ga", "18e", 0.1848, 0, 0.25], ["Ga", "36f", 0.0013, 0.2506, 0.7233], ["Cl", "6b", 0, 0, 0]], "relaxed_in": "r²SCAN", "starting_structure": "a calculated one from the Materials Project"}, "values": {"mean_charges_e": {"Cs": 0.71, "Ga": -0.44, "Cl": -0.87}, "mean_basin_volumes_Å3": {"Cs": 42.4, "Ga": 32.4, "Cl": 36.2}}, "ground_state": {"method": "r²SCAN", "program": "our DFT code", "energy_above_hull_meV_per_atom": 0, "magnetic_order": "none"}, "run_times": {"this_property": ["Our DFT code, r²SCAN single point with Bader charges (40 atoms, 32 k-points): 46 s on 16 vCPUs (AMD EPYC)."]}}